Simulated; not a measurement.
{"formula": "MgMn2O4", "space_group": "Cm", "property": "band gap", "method": {"name": "HSE06, without phonons or spin–orbit coupling", "program": "dft", "known_error": "In our tests on 44 magnetic insulators of 3d metals, HSE06 missed the measured gap, mostly an edge of absorption, by 0.7 eV on average, and was usually too wide."}, "notes": ["Whether the gap is direct is judged in the zone of the magnetic cell, which is twice as large as the crystal's primitive cell and folds its bands.", "The remaining notes are on the crystal's structure and ground state.", "r²SCAN+U can choose the wrong magnetic order, or give one to a crystal that really has none."], "structure": {"cell": {"a": 10.19, "b": 6.014, "c": 6.002, "beta": 125.16}, "sites": [["Mg", "2a", 0, 0, 0], ["Mg", "2a", 0.3756, 0, 0.6034], ["Mn", "2a", -0.0001, 0, 0.5021], ["Mn", "2a", 0.6223, 0, 0.3965], ["Mn", "4b", 0.2491, 0.2497, 0.0013], ["O", "2a", 0.2278, 0, 0.714], ["O", "2a", 0.2447, 0, 0.2005], ["O", "2a", 0.7564, 0, 0.8075], ["O", "2a", 0.773, 0, 0.2867], ["O", "4b", 0.0136, 0.2249, 0.7494], ["O", "4b", 0.4838, 0.2796, 0.2508]], "relaxed_in": "r²SCAN+U (U = 1.7 eV on Mn)", "starting_structure": "a calculated one from the Alexandria database"}, "values": {"band_gap_eV": 2.04, "gap_type": "indirect", "least_direct_gap_eV": 2.28, "sizes_of_the_largest_moments_within_atomic_spheres_μB": {"Mn": 3.97, "O": 0.13}}, "ground_state": {"method": "r²SCAN+U", "program": "dft", "energy_above_hull_meV_per_atom": 18, "band_gap_eV": 0.79, "magnetic_order": "antiferromagnetic"}, "notes_on_the_results": {"notes": ["The remaining notes are on the crystal's structure and ground state.", "The crystal lies 18 meV per atom above another structure of this formula, a measured one (COD 1528844) in space group I4_1/amd."]}, "run_times": {"this_property": ["HSE06 single point with band energies (28 atoms, 24 k-points, bands at 4 k-points, spin-polarised): 83 s on 16 vCPUs (AMD EPYC)."]}}